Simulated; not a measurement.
{"formula": "Al4C2SeS", "space_group": "I-4", "property": "point defect", "of": {"defect": "S on Se's site"}, "method": {"name": "HSE06 supercell at one k-point, with the atoms held where r²SCAN left them after a search in PBEsol, and corrected for its size", "program": "VASP 6.6.1, with our DFT code for the band gap and the permittivities, and pydefect 0.10.1 for the correction", "known_error": "This sort of defect wasn't checked systematically, but donors' levels deeper than 0.1 eV were 0.3 eV from measured ones on average, and anion vacancies' 0.5 eV."}, "notes": ["Charges from +2 to −2 were calculated, in a supercell of 64 atoms whose images lie 10.2 Å apart. There, at one mean-value k-point, away from Γ, VASP relaxed 14 defect structures with PBEsol, and then, with r²SCAN, the best at each charge that the defect held. A relaxation stops, often at its first step in the second functional, once it is predicted to gain under 4 meV more in the first or 8 meV in the second, and that gain is counted. One that runs out of steps may have up to 50 meV left. The size correction (after Kumagai and Oba) uses a static permittivity of 9.1 to 10.9 by axis.", "VASP then ran HSE06 on one of the defect's structures and on the perfect cell, with the atoms held. Those are the states that were stable in r²SCAN or might become so, and the hybrid hasn't tested any other charge. The valence-band top is the perfect cell's highest level, moved by r²SCAN's step from its k-point to the true top, and the gap of 2.3 eV is HSE06's by our DFT code.", "An electron that might trap itself beside it wasn't sought. Only the nearest neighbours are listed, so longer bonds may be left out.", "The remaining notes are on the crystal's structure and ground state.", "The gap in r²SCAN is typically 20 to 30% too narrow, by our tests."], "structure": {"cell": {"a": 5.099, "c": 9.741}, "sites": [["Al", "8g", 0.1685, 0.2448, 0.1273], ["C", "2a", 0, 0, 0], ["C", "2c", 0, 0.5, 0.25], ["Se", "2b", 0, 0, 0.5], ["S", "2d", 0, 0.5, 0.75]], "relaxed_in": "r²SCAN", "starting_structure": "a calculated one from the Open Quantum Materials Database"}, "values": {"host_band_gap_eV": 2.29, "stable_charges": [0], "transition_levels": []}, "ground_state": {"method": "r²SCAN", "program": "our DFT code", "energy_above_hull_meV_per_atom": 8, "magnetic_order": "none"}, "notes_on_the_results": {"notes": ["The defect is neutral at every Fermi level, with no level found in the gap. No positive state was found to be stable in the gap. No negative state was found to be stable in the gap.", "Counting from the valence-band top, the study from r²SCAN's energies, in the same gap, has no level in the gap.", "At a charge of 0, it has 4 Al at 2.40 Å, where Se had 4 Al at 2.47 Å."]}, "run_times": {"this_property": ["Our DFT code, r²SCAN single point (8 atoms, 75 k-points): 5 s on 4 vCPUs (AMD EPYC).", "Our DFT code, HSE06 single point with band energies (8 atoms, 75 k-points, bands at 2 k-points): 40 s on 16 vCPUs (AMD EPYC).", "Our DFT code, r²SCAN single point with band energies (8 atoms, 128 k-points, bands at 4 k-points): 7 s on 4 vCPUs (AMD EPYC).", "Our DFT code, r²SCAN DFPT Γ-point phonons, permittivity and Born charges with their ground state (8 atoms, 128 k-points, further k-points of its own for the field's response): 23 s on 16 vCPUs (AMD EPYC).", "pydefect, finite-size charge corrections, 11 runs: 2 s each on 4 vCPUs, summing to 22 s.", "Its runs, timed or not, include those on the perfect crystal, and the semilocal search for the defect's structures."]}}